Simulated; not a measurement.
{"formula": "TiAu6In2", "space_group": "C2/m", "property": "electric field gradients and quadrupole couplings", "method": {"name": "r²SCAN", "program": "dft", "known_error": "These runs use's own PAW data, which differ from the ground state's."}, "notes": ["The gradients are for atoms at rest. Vzz is the tensor's principal value of largest size. A coupling is the size of eQVzz/h, for the isotope's tabulated quadrupole moment Q (Stone, IAEA, INDC(NDS)-0833, 2021). A site's number counts its element's sites in the structure's order.", "Spin–orbit coupling is left out, which can move the gradients at and beside Au and In. In our tests it moved some heavy elements' by next to nothing, and Bi's in Bi₂Se₃ by over half."], "caution": "Some of these results are doubtful; see the notes after them.", "values": {"sites": {"Ti": {"Vzz_1e21_V_per_m2": -2.2, "asymmetry": 0.79, "isotope": "49Ti", "quadrupole_coupling_size_MHz": 13.1, "highest_NQR_line_MHz": 2.62}, "Au1": {"Vzz_1e21_V_per_m2": -14.5, "asymmetry": 0.8, "Vzz_axis": "along its bonds to Au and Ti", "isotope": "197Au", "quadrupole_coupling_size_MHz": 191, "highest_NQR_line_MHz": 105}, "Au2": {"Vzz_1e21_V_per_m2": 13.2, "asymmetry": 0.74, "Vzz_axis": "at 85° to its shortest bond (to Au)", "isotope": "197Au", "quadrupole_coupling_size_MHz": 174, "highest_NQR_line_MHz": 94.7}, "In": {"Vzz_1e21_V_per_m2": 7.73, "asymmetry": 0.71, "isotope": "115In", "quadrupole_coupling_size_MHz": 144, "highest_NQR_line_MHz": 23.0}}}, "structure": {"cell": {"a": 4.982, "b": 15.602, "c": 4.928, "beta": 119.87}, "sites": [["Ti", "2a", 0, 0, 0], ["Au", "4i", 0.3326, 0, 0.6663], ["Au", "8j", 0.1747, 0.3386, 0.8369], ["In", "4h", 0, 0.1637, 0.5]], "relaxed_in": "r²SCAN", "starting_structure": "a calculated one from the Alexandria database"}, "ground_state": {"method": "r²SCAN", "program": "dft", "energy_above_hull_meV_per_atom": 74, "magnetic_order": "none"}, "notes_on_the_results": {"notes": ["By Löwdin's projections in the DFT code, Au1's d orbitals hold 9.64 electrons, and dxy + dx²−y² − (dxz + dyz)/2 − dz² is +0.04, with z along the axis of Vzz; Au2's d orbitals hold 9.69 electrons, and dxy + dx²−y² − (dxz + dyz)/2 − dz² is −0.01, with z along the axis of Vzz. These counts move charge from anions to cations, so they compare only between sites with like neighbours, and to about 0.03 electron. A positive imbalance makes Vzz more positive, but uneven p orbitals, which aren't counted, often outweigh it.", "The gradient at Au1 and Au2 is less sure than the known error says. Those of linear gold(I) were 11 to 38% too small, and those of square-planar gold(III) up to 1.9 mm/s off, most of all where the measured one is near zero.", "At Ti and In, a coarser mesh of k-points may change the gradient by up to a quarter, or by 0.04 × 10²¹ V/m² where it is small.", "Where the asymmetry is near 1, Vzz's sign and axis say little.", "The remaining notes are on the crystal's structure and ground state.", "In the search of magnetic orders, one start in a larger cell ended lower, in a structure of lower symmetry."]}, "run_times": {"this_property": ["r²SCAN single point with electric field gradients (9 atoms, 2,400 k-points): 1.7 min on 16 vCPUs (Intel Xeon).", "r²SCAN single point with electric field gradients on a coarser k-mesh as a check (9 atoms, 1,200 k-points): 1.8 min on 4 vCPUs (Intel Xeon).", "r²SCAN single point (9 atoms, 600 k-points): 12 s on 16 vCPUs (AMD EPYC).", "Together these used 37 vCPU-minutes."]}}